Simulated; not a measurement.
{"formula": "CeDyS3", "space_group": "Pnma", "property": "effective masses", "method": {"name": "r²SCAN without spin–orbit coupling or phonons, as the bare bands' conductivity masses, averaged over each edge's carriers at 300 K", "program": "Our DFT code and BoltzTraP2 26.3.1"}, "notes": ["A carrier's mass is the harmonic mean over directions.", "The distance to the next band is the least at one k-point, among the states within 0.1 eV of the edge.", "The masses are averaged over magnetic domains.", "A density-of-states mass is that of one band with both spins which would hold as many carriers.", "Real 4f levels, which are left out, can lie within the gap, and then take the place of a band edge.", "The moments are held in their order, which a real crystal may have lost at 300 K. Another order, even of nearly the same energy, can halve or double a heavy mass.", "The remaining notes are on the crystal's structure and ground state.", "Dy is calculated as trivalent, with its 4f electrons held in the core, so their moment and levels are left out. Its PAW file is pslibrary's, regenerated with an added f projector that was set by agreement with VASP.", "r²SCAN leaves the 4f electron of trivalent Ce at the Fermi level, which can make an insulator a metal. A partly filled 4f shell has several states in r²SCAN, and a calculation can end in one that is up to 0.1 eV per atom above the lowest.", "Beside the open 4f shell of trivalent Ce, Eu or Yb, the gap in r²SCAN usually opens at the 4f levels, and was 4 to 8 times too narrow in our tests on five oxides.", "r²SCAN can choose the wrong magnetic order, or give one to a crystal that really has none."], "caution": "Some of these results are doubtful; see the notes after them.", "structure": {"cell": {"a": 7.414, "b": 4.011, "c": 15.393}, "sites": [["Ce", "4c", 0.1425, 0.25, 0.2007], ["Dy", "4c", 0.2688, 0.25, 0.9563], ["S", "4c", 0.0122, 0.25, 0.3959], ["S", "4c", 0.1507, 0.25, 0.784], ["S", "4c", 0.3735, 0.25, 0.5618]], "relaxed_in": "r²SCAN", "starting_structure": "a calculated one from the Materials Project"}, "values": {"electron_mass_mₑ": 0.54, "electron_masses_by_direction_mₑ": {"along b": 0.46, "along c": 0.57, "along a": 0.59}, "electron_density_of_states_mass_mₑ": 0.34, "effective_density_of_conduction_states_at_300_K_per_cm3": 5e+18, "conduction_bottom_at": "Γ", "distance_to_the_next_conduction_band_of_its_spin_eV": 0.28, "distance_to_the_conduction_bottom_of_the_other_spin_eV": 0.08, "hole_mass_mₑ": 20, "hole_masses_by_direction_mₑ": {"along b": 12, "along a": 29, "along c": 30}, "hole_density_of_states_mass_mₑ": 9.2, "effective_density_of_valence_states_at_300_K_per_cm3": 7e+20, "valence_top_at": "Γ", "distance_to_the_next_valence_band_of_its_spin_eV": 0.0, "distance_to_the_valence_top_of_the_other_spin_eV": 1.06}, "ground_state": {"method": "r²SCAN", "program": "our DFT code", "energy_above_hull_meV_per_atom": 3, "magnetic_order_without_the_4f_moments_of_Dy": "ferromagnetic", "kind_of_order_is_decided_in_this_method": false}, "notes_on_the_results": {"notes": ["The gap of these bands, 0.20 eV, is well under HSE06's, 1.50, so their edges may be other states than the real ones, or have other shapes.", "The conduction band may be cerium's 4f, which r²SCAN misplaces.", "The remaining notes are on the crystal's structure and ground state.", "The magnetic order is undecided, since the lowest states are too close to rank with confidence.", "The gap depends on the order: in r²SCAN and on the same k-points, another state, with opposed spins and no net moment, has a gap that is 0.06 eV wider.", "A distortion to a lower symmetry shifts atoms by up to 0.03 Å, which is averaged out in the structure that is given."], "on_the_method": {"known_error": "We have no test on magnets or on bands as narrow as its holes', whose masses depend strongly on the functional, and whose real carriers often hop as small polarons."}}, "run_times": {"this_property": ["Our DFT code, r²SCAN single point with band energies, 7 runs (20 atoms, 96 k-points, spin-polarised): from 2.6 min (bands at 44 k-points) to 3.6 min (bands at 320 k-points) on 16 vCPUs (AMD EPYC), summing to 21 min.", "BoltzTraP2, band interpolation and Boltzmann transport (20 atoms, 8 bands, 427 irreducible k-points): 15 s on 4 vCPUs (Intel Xeon).", "Together these used 5.7 vCPU-hours."]}}